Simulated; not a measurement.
{"film": "amorphous Ga–Zn oxide (Ga:Zn = 5:1)", "defect": "one added H", "series": "Added H atoms in amorphous Ga–Zn oxide (Ga:Zn = 5:1), from site to site", "method": "Plane-wave PAW DFT in our DFT code, at the one k-point (¼, ¼, ¼) and at the film's own fixed lattice. r²SCAN found the structures, with the middle of a smooth cutoff at 330 eV in the searches and then at 540 eV. HSE06, DD-PBE0 and HISS are single points at those structures, at 510 eV. DD-PBE0 has 1/ε∞ = 0.309 of exact exchange, by the film's calculated ε∞, and HISS is a double range-separated hybrid. An even number of electrons was relaxed without spin, and then tested for a lower magnetic state in r²SCAN, but in the hybrids only at saddles with a narrow gap. \"HSE06, relaxed\" is no single point, but has each structure converged again in HSE06. At each charge DFT relaxed starting structures about the site, and for a full shell that stayed there a learned potential proposed more. The lowest form at the site was taken, which needn't be the lowest in the cell. Where hops were searched, it then settled, step by step, into any lower minimum that it reaches with its electrons kept, either over less than 0.2 eV or, if that minimum is no hop away, by a way no higher than its lowest hop. Values are for the settled form unless they say otherwise. H was searched throughout one sphere, of radius 3.5 Å about an O, so its forms lie at different places. At +1 it's a hydroxyl. At −1 it was searched as H⁻ on metal, and separately as a hydroxyl beside two electrons that metals trap within 4.2 Å of the H, and a level takes the lower of those in each method unless it says otherwise. That second search mostly began by drawing two metals together as the O between them made way. It had no learned potential, hops or settling, so how fast its form arises is unknown, and charge 0 wasn't started from it. A formation energy has the Fermi level at the conduction edge, counts O from ½O₂ and H from ½H₂ at rest, and has Kumagai and Oba's correction for a charge's images. A level (q/q′) is the Fermi level at which those charges tie. Levels are counted from the same method's conduction edge in the perfect cell, with its atoms at rest, so a negative one is in the gap and a positive one in the band. That edge is at Γ, from a 2×2×2 mesh. Electrons that spread over more than a quarter of the atoms are the band's, and give no value. Atoms' shares and charges, lengths and harmonic wavenumbers are r²SCAN's. A free energy adds the ideal gas and three modes for each atom that comes or goes, and no other change in the film's vibrations or edges. To see whether the glass itself had relaxed, each full shell's form was undone, with any missing O put back in the best of up to 25 holes. A form one hop away wasn't, and may include such a gain. It's the end of one of the lowest few hops, and others may end lower. In, Ga and Zn count as bonded to O within 2.65, 2.35 and 2.5 Å, and to H within 2.45, 2.2 and 2.25. A bond to O is broken or made if it passes that by 0.15 Å on both sides. Coordinates are in Å from the O, the vacant site, the H or the middle of two H.", "film's_making": "The film is modelled by 8 cubic, periodic and stoichiometric cells of 174 atoms, with no surface and no hydrogen of their own. A learned potential cooled each from a melt, at 10 K/ps from 1,900 to 700 K, at no pressure. r²SCAN relaxed the cells to zero pressure, though a cube keeps a shear stress of about 1 GPa, and aged them: it put a vacancy (neutral, and +2) or a proton at each O, or a hydride beside each metal atom, relaxed, undid that and relaxed again, and kept any form that was over 0.04 eV lower with no O–O or metal–metal bond. A wider search can still find lower ones. A sputtered or ALD film isn't made so, and its structure may differ.", "known_errors": "At 34 sites r²SCAN's search was repeated with twice the effort and another seed. Of their 60 forms, 49 kept their energy within 0.05 eV. Seven came out lower, by up to 0.4 eV (about 30% of r²SCAN's gap), and four higher, by up to 0.75. Forms in five compositions were relaxed again in cells eight times as large, in r²SCAN at the lower cutoff and with no new search. Some bare vacancies then gave their electrons to the band, and fell by 0.4 to 1.5 eV (30% of r²SCAN's gap or more), so the small cell can hold forms that a film wouldn't. They were all three neutral ones whose filled level lay within 0.3 eV of the conduction edge, three of 13 from there to 0.7, and seven of nine at +1 within 0.6, but none of 13 deeper forms. With electrons kept at the defect, 39 levels moved by 0.05 eV (root mean square; 4% of that gap), and 81 formation energies by 0.06, but 20 others, in which more than five atoms move over 0.5 Å, by 0.18 (15%). At the same structures, 16 r²SCAN levels differed in VASP by 0.04 eV, and 40 formation energies by 0.07 (root mean squares; 3 and 5% of the gap). From each method's conduction edge, 29 levels lay on average 0.57 eV higher in r²SCAN than in the RPA with G₀W₀'s edge, and 0.40 higher in HSE06 (19 and 14% of G₀W₀'s gap). DD-PBE0's and HISS's differed from the RPA's by 2 and 5% of it (root mean squares), though their gaps are 17% wider. Those tests were made before the hydroxyl was searched at −1. With about twice the starts its energy stayed within 0.05 eV at 17 of 24 sites, fell at six, by up to 0.3 eV (about 25% of r²SCAN's gap), and rose at one, by 0.4. A site then also starts from the whole cell's other minima, which lowered about one in eight, by a median of 0.3 eV and up to 1.2. Others may be missed by as much. In cells eight times as large, 20 forms with two electrons trapped beside one H were relaxed again too. Five of the nine whose filled level lay over r²SCAN's conduction edge or within 0.3 eV of it gave them to the band, but none of 11 deeper ones. With their electrons kept, their levels moved by 0.05 eV (root mean square; 3% of r²SCAN's gap). With the hydroxyl, 13 r²SCAN levels differed in VASP by 0.02 eV (2% of the gap), and 11 lay on average 0.57 eV over the RPA's, HSE06's 0.36 over, DD-PBE0's 0.04 under and HISS's 0.06 over (19, 12, 1 and 2% of G₀W₀'s gap). The correction for images puts its whole charge at the H, which by a model of two point charges lowers its level by about 0.02 eV.", "lab_check": "We found no measured thermodynamic level or formation energy of this defect in an amorphous film, so those and their trends with composition are unchecked. r²SCAN and HSE06 make H a shallow donor in crystalline ZnO, In₂O₃ and β-Ga₂O₃, as H or muonium is observed to be, while DD-PBE0 and HISS put its (+1/−1) level 0.3 eV under β-Ga₂O₃'s conduction edge. In dense amorphous InGaZnO₄ each method makes the lowest H⁺ stabler than the lowest H⁻ up to the conduction edge, in all eight cells, and in HSE06 no neutral atom was stable at any of 58 sites, as measured carriers and muons imply. A hydroxyl beside two trapped electrons, which was searched after that check, is stabler than the cell's lowest H⁺ at the edge in one of them in DD-PBE0 and HISS, and in none in r²SCAN or HSE06. With no bar set, H⁻'s filled level there (at the 50 or so sites where it stood out from the valence band) was on average 27% shallower in HSE06 than a measured state that grows with H but may be OH's, and 3 to 6% deeper in HISS and DD-PBE0. Five of hydrogen's harmonic wavenumbers in crystalline ZnO and In₂O₃ were 5.3% from measured ones in r²SCAN (root mean square, with the stretches' anharmonicity taken out), which just misses our bar of 5%. HSE06's gap of amorphous InGaZnO₄ is 21% under measured ones, and DD-PBE0's and HISS's are 8 to 9% over.", "cell": {"atoms": "Ga60 Zn12 O102", "side_Å": 12.89, "film's_density_g/cm³": 5.2}, "site": "cell 2, site 108, an O that was chosen at random, apart from its cell's others", "cell's_gap_eV": {"r²SCAN": 2.14, "HSE06": 3.33, "DD-PBE0": 4.63, "HISS": 4.25, "HSE06, relaxed": 3.37}, "calculated_static_permittivity_in_the_correction": 11.0, "charges": [{"charge": "+1", "starting_structures": "58, of which 21 went to another place or bonding", "hydrogen_is": "a hydroxyl", "hydrogen": [{"nearest_O_Å": 1.044, "next_O_Å": 1.41, "between_those_O_Å": 2.46, "nearest_O's_metals": "Ga at 1.84 Å (4 O), Ga at 1.89 Å (5 O)", "Bader_charge_e": 0.64}], "from_the_chosen_site_Å": 3.07, "film's_change": {"furthest_move": "Zn by 0.94 Å", "move_over_0.5_Å": "2 Zn and 2 O", "bonds_broken": "5 Ga–O and 2 Zn–O", "bonds_made": "2 Ga–O and 2 Zn–O"}, "atoms_within_3.5_Å_xyz": "H 0.00 0.00 0.00; O 0.26 -0.99 -0.19; O -0.33 1.35 0.28; Ga 0.07 -1.19 -2.02; Ga -0.72 -2.02 1.06; Zn 1.52 1.66 0.92; O -1.36 -0.52 2.17; Ga -2.09 0.97 1.35; Ga -1.20 2.29 -1.04; O 0.68 -2.01 2.26; O -2.73 1.41 -0.40; O -1.52 -0.66 -2.63; O 1.21 0.90 2.72; O 2.58 1.70 -0.69; O 1.53 -0.36 -2.78; O -2.53 -2.15 0.54; Ga -0.03 -0.24 3.47", "H's_wavenumbers_cm⁻¹": [2237, 1360, 1167], "formation_energy_eV": {"r²SCAN": -0.15, "HSE06": 0.01, "DD-PBE0": 0.49, "HISS": 0.2, "HSE06, relaxed": 0.03}, "of_which_the_images'_correction_in_r²SCAN_eV": 0.09, "to_add_for_a_free_energy_eV": {"for its H, against 0.05 bar of H₂": {"100 °C": 0.41}}}, {"charge": "0", "searched_without": "any start from the hydroxyl beside trapped electrons, which with one electron may be a form too, and the lowest", "starting_structures": "2, of which 1 trapped their charge elsewhere in the film and 1 gave electrons to the conduction band", "no_form": "r²SCAN found none here, and the hybrids weren't tried."}, {"charge": "−1", "searched_as": "H⁻ on metal", "starting_structures": "45, of which 7 went to another place or bonding", "hydrogen_is": "H on metal", "hydrogen": [{"nearest_O_Å": 2.396, "its_metals": "Ga at 1.55 Å (3 O), Ga at 2.04 Å (4 O)", "Bader_charge_e": -0.37}], "from_the_chosen_site_Å": 2.38, "film's_change": {"furthest_move": "O by 1.13 Å", "move_over_0.5_Å": "8 O and 3 Zn", "bonds_broken": "4 Ga–O and 4 Zn–O", "bonds_made": "4 Ga–O and 2 Zn–O"}, "atoms_within_3.5_Å_xyz": "H 0.00 0.00 0.00; Ga -0.46 0.07 -1.47; Ga -0.67 1.56 1.12; O 1.16 1.57 1.39; O -2.30 0.70 0.79; O 0.77 1.04 -2.46; O 2.68 -0.63 -0.76; O -0.85 -1.55 -2.27; O -2.17 0.75 -1.98; O -1.16 2.83 -0.14; O -2.12 -2.27 0.39; Ga 2.52 0.66 -1.94; Zn -0.82 -3.03 -0.97; O 1.52 -2.09 2.22", "H's_wavenumbers_cm⁻¹": [1965, 785, 678], "highest_filled_Kohn–Sham_level_with_over_8%_on_H,_where_near_or_over_the_valence_edge_eV": {"DD-PBE0": -4.63, "HISS": -4.29}, "formation_energy_eV": {"r²SCAN": 0.32, "HSE06": 0.11, "DD-PBE0": -0.41, "HISS": -0.26, "HSE06, relaxed": 0.09}, "of_which_the_images'_correction_in_r²SCAN_eV": 0.13, "a_lower_form_one_hop_away": {"hop": "from H on metal to a hydroxyl", "barrier_in_r²SCAN_eV": 1.12, "formation_energy_eV": {"r²SCAN": 0.04, "HSE06": -0.18, "DD-PBE0": -0.67, "HISS": -0.46, "HSE06, relaxed": -0.2}}}, {"charge": "−1", "searched_as": "a hydroxyl beside two trapped electrons", "starting_structures": "86, of which 20 went to another place or bonding, 4 gave electrons to the conduction band and 9 trapped their charge elsewhere in the film", "hydrogen_is": "a hydroxyl", "hydrogen": [{"nearest_O_Å": 0.964, "next_O_Å": 2.08, "between_those_O_Å": 2.93, "nearest_O's_metals": "Ga at 1.88 Å (5 O), Zn at 2.20 Å (5 O)", "Bader_charge_e": 0.59}], "trapped_electrons": {"of_the_highest_filled_level": "Ga with 3 O has 18% (and gains 0.64 e), Ga with 3 O has 16% (and gains 0.55 e)", "closest_of_those_metals": "Ga–Ga at 2.48 Å, against 3.11 in the perfect film"}, "from_the_chosen_site_Å": 2.69, "film's_change": {"furthest_move": "O by 2.08 Å", "move_over_0.5_Å": "3 O and 1 Zn", "bonds_broken": "4 Ga–O and 2 Zn–O", "bonds_made": "3 Ga–O and 1 Zn–O"}, "atoms_within_3.5_Å_xyz": "H 0.00 0.00 0.00; O -0.15 -0.05 -0.95; O 0.76 -0.96 1.68; Ga -1.35 1.04 -1.91; O 0.54 2.51 0.81; Zn -1.28 -1.85 -1.53; O 0.24 -2.77 -0.59; O -2.78 -1.14 -0.27; O -2.23 2.00 -0.49; Ga 0.85 -2.76 1.11; Ga 1.77 1.47 -2.22; Ga -1.18 2.98 0.62; Ga -0.18 -0.56 3.23; O 0.02 2.08 -2.65; O -1.66 -0.50 -2.95; Ga 3.34 0.13 -0.85; Ga 2.63 -0.74 2.10; O -0.57 1.23 3.18", "H's_wavenumbers_cm⁻¹": [3751, 761, 639], "trapped_electrons'_Kohn–Sham_level_eV": {"r²SCAN": -1.64, "HSE06": -2.47, "DD-PBE0": -3.66, "HISS": -3.19, "HSE06, relaxed": -2.49}, "formation_energy_eV": {"r²SCAN": 0.13, "HSE06": -0.15, "DD-PBE0": -0.67, "HISS": -0.48, "HSE06, relaxed": -0.17}, "of_which_the_images'_correction_in_r²SCAN_eV": 0.11, "to_add_for_a_free_energy_eV": {"for its H, against 0.05 bar of H₂": {"100 °C": 0.43}}, "relaxed_at_+1,_in_r²SCAN_at_the_lower_cutoff": {"over_the_form_given_at_+1_eV": 0.24, "film's_furthest_atom_from_its_first_place_Å": 1.35}}], "level_(+1/−1)_from_the_conduction_edge_eV": {"r²SCAN": 0.14, "HSE06": -0.08, "DD-PBE0": -0.58, "HISS": -0.34, "HSE06, relaxed": -0.1}, "that_level_with_each_form_at_−1_eV": {"searched as H⁻ on metal": {"r²SCAN": 0.23, "HSE06": 0.05, "DD-PBE0": -0.45, "HISS": -0.23, "HSE06, relaxed": 0.03}, "searched as a hydroxyl beside two trapped electrons": {"r²SCAN": 0.14, "HSE06": -0.08, "DD-PBE0": -0.58, "HISS": -0.34, "HSE06, relaxed": -0.1}}, "that_level_with_the_lower_forms_one_hop_away_eV": {"r²SCAN": 0.09, "HSE06": -0.09, "DD-PBE0": -0.58, "HISS": -0.34, "HSE06, relaxed": -0.11}, "stable_charge_at_the_conduction_edge,_before_any_hop": {"r²SCAN": "+1", "HSE06": "−1", "DD-PBE0": "−1", "HISS": "−1", "HSE06, relaxed": "−1"}, "those_methods_agree_on_it": false, "repeats": [{"method": "Exact exchange with RPA correlation in our DFT code, on r²SCAN's orbitals, with a screening cutoff of 200 eV and at the same k-point and structures. The program warns of so coarse a mesh, but in one InGaZnO₄ cell a 2×2×2 one moved a level and two barriers by under 0.01 eV (about 1% of a barrier). The gap and the edge are G₀W₀'s, on r²SCAN, with a 2×2×2 mesh and a screening cutoff of 100 eV, and the images' correction is r²SCAN's.", "cell's_gap_eV": 4.16, "level_(+1/−1)_with_the_first_form_at_−1,_from_the_conduction_edge_eV": -0.52}], "notes": ["In the first form at −1, the film doesn't go back once the defect is undone, but in r²SCAN stays 0.47 eV over where it began.", "In the second form at −1, the film doesn't go back once the defect is undone, but in r²SCAN stays 1.01 eV over where it began."], "note_on_the_runs": "A run of rough relaxations has up to four, with the time of all and the steps of the longest.", "run_times": ["rough r²SCAN relaxations of a search, in our DFT code, 57 runs (174 to 175 atoms): 88 to 2,480 s each on 4 vCPUs (AMD EPYC, Intel Xeon).", "relaxations with a learned potential, and not DFT, 2 runs (175 atoms): 5 to 7 s each on one shared H100.", "r²SCAN relaxation and single point, in our DFT code, 7 runs (174 to 175 atoms): 214 to 726 s each on 8 vCPUs (AMD EPYC, Intel Xeon).", "single points in HSE06, DD-PBE0, HISS, with the search for lower states, in our DFT code, 3 runs (175 atoms): 41 to 74 s each on one H100.", "HSE06 relaxation and single point, in our DFT code, 3 runs (175 atoms): 22 to 26 s each on one H100.", "r²SCAN force constants by finite differences, in our DFT code, 3 runs (175 atoms): 600 to 958 s each on 8 vCPUs (Intel Xeon).", "the molecule H₂ in each method, in our DFT code (2 atoms): 41 s on one H200.", "single point with r²SCAN, then GW, in our DFT code (174 atoms): 38 s on one H100.", "single point with r²SCAN, then the RPA, in our DFT code, 2 runs (175 atoms): 86 to 88 s each on one H100.", "single points in HSE06, DD-PBE0, HISS, with the search for lower states, in our DFT code (174 atoms): 733 s on 16 vCPUs (AMD EPYC).", "HSE06 relaxation and single point, in our DFT code (174 atoms): 529 s on 16 vCPUs (Intel Xeon).", "single points in r²SCAN, HSE06, DD-PBE0, HISS, with the search for lower states, in our DFT code (174 atoms): 7,914 s on 32 vCPUs (Intel Xeon).", "single points in HSE06, with the search for lower states, in our DFT code (174 atoms): 40 s on one H100."]}